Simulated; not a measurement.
{"formula": "Rb2NaYCl6", "space_group": "P2_1/c", "property": "band gap", "method": {"name": "HSE06, without phonons or spin–orbit coupling, but for the values that name the coupling", "program": "dft"}, "notes": ["Coordinates of k are in the reciprocal axes of the conventional cell."], "caution": "The crystal's structure or ground state is in some doubt; see the notes after the results.", "values": {"band_gap_eV": 6.74, "gap_type": "indirect, but nearly direct", "valence_top_at": "zone-boundary point k = (0.5, 0.5, −0.5)", "conduction_bottom_at": "Γ", "least_direct_gap_eV": 6.75, "least_direct_gap_at": "Γ", "band_gap_with_spin_orbit_eV": 6.73}, "structure": {"cell": {"a": 7.32, "b": 7.499, "c": 12.782, "beta": 124.66}, "sites": [["Rb", "4e", 0.2359, 0.0519, 0.7497], ["Na", "2a", 0, 0, 0], ["Y", "2d", 0.5, 0, 0.5], ["Cl", "4e", 0.1751, 0.2003, 0.4654], ["Cl", "4e", 0.2685, 0.7115, 0.467], ["Cl", "4e", 0.3209, 0.009, 0.2546]], "relaxed_in": "r²SCAN+rVV10", "starting_structure": "a calculated one from the Alexandria database"}, "ground_state": {"method": "r²SCAN+rVV10", "program": "dft", "energy_above_hull_meV_per_atom": 0, "band_gap_eV": 5.79, "magnetic_order": "none"}, "notes_on_the_results": {"notes": ["The gap with spin–orbit coupling is HSE06's, less the 0.01 eV that the coupling takes from the gap in r²SCAN on this structure.", "The remaining notes are on the crystal's structure and ground state.", "Learned potentials relaxed some other structures of this formula and put them higher, and DFT didn't calculate them, so one may still be lower."], "on_the_method": {"known_error": "In our tests on 19 halides to which it gave over 6 eV, HSE06 was 2 eV narrower than the measured gap on average."}}, "run_times": {"this_property": ["HSE06 single point with band energies (20 atoms, 12 k-points, bands at 8 k-points): 42 s on 16 vCPUs (Intel Xeon).", "r²SCAN single point (20 atoms, 24 k-points): 18 s on 4 vCPUs (Intel Xeon).", "r²SCAN single point (20 atoms, 72 k-points): 11 s on 16 vCPUs (Intel Xeon).", "r²SCAN single point with band energies, 2 runs (20 atoms, 24 k-points): 8 s (bands at 26 k-points) and 22 s (bands at 54 k-points) on 16 vCPUs (Intel Xeon).", "r²SCAN+SOC single point with band energies (20 atoms, 24 k-points, with a search for the band edges over many further k-points): 43 s on 16 vCPUs (Intel Xeon).", "Together these used 35 vCPU-minutes.", "Of these, the runs added for a study of the band edges with spin–orbit coupling (methods run: r²SCAN, r²SCAN+SOC) used 24 vCPU-minutes.", "A calculation may also rest on runs that weren't added for it."]}}